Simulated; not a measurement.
{"formula": "Ca3Rh2Ge3O12", "space_group": "Ia-3d", "property": "effective masses", "method": {"name": "r²SCAN without spin–orbit coupling or phonons, as the bare bands' conductivity masses, averaged over each edge's carriers at 300 K", "program": "The DFT code and BoltzTraP2 26.3.1"}, "notes": ["The distance to the next band is the least at one k-point, among the states within 0.1 eV of the edge.", "The remaining notes are on the crystal's structure and ground state.", "In our tests on compounds of Rh, Ir, Pd, Pt or Au with oxygen or a halogen, the gap in r²SCAN was typically 30 to 50% narrower than HSE06's, which may itself be too wide."], "caution": "Some of these results are doubtful; see the notes after them.", "structure": {"cell": {"a": 12.36}, "sites": [["Ca", "24c", 0.125, 0, 0.25], ["Rh", "16a", 0, 0, 0], ["Ge", "24d", 0.375, 0, 0.25], ["O", "96h", 0.0338, 0.0532, 0.6536]], "relaxed_in": "r²SCAN", "starting_structure": "a calculated one from the Materials Project"}, "values": {"electron_mass_mₑ": 6.5, "electron_density_of_states_mass_mₑ": 13, "effective_density_of_conduction_states_at_300_K_per_cm3": 1.1e+21, "conduction_bottom_at": "Γ", "distance_to_the_next_conduction_band_eV": 0.0, "hole_mass_mₑ": 4.8, "hole_density_of_states_mass_mₑ": 7.0, "effective_density_of_valence_states_at_300_K_per_cm3": 4.6e+20, "valence_top_at": "Γ", "distance_to_the_next_valence_band_eV": 0.0}, "ground_state": {"method": "r²SCAN", "program": "dft", "energy_above_hull_meV_per_atom": 0, "magnetic_order": "none"}, "notes_on_the_results": {"notes": ["Three bands meet at the conduction bottom, to within 5 meV.", "Three bands meet at the valence top, to within 5 meV.", "The gap of these bands, 2.13 eV, is well under HSE06's with spin–orbit coupling, 3.67, but HSE06 can overstate the gaps of such compounds, so either may be the nearer."], "on_the_method": {"known_error": "We have no test on bands as narrow as its electrons' and holes', whose masses depend strongly on the functional, and whose real carriers often hop as small polarons."}}, "run_times": {"this_property": ["r²SCAN single point with band energies, 7 runs (80 atoms, 3×3×3 k-mesh): from 16 s (bands at 1 k-point) to 12 min (bands at 320 k-points) on 16 vCPUs (Intel Xeon), summing to 29 min.", "BoltzTraP2, band interpolation and Boltzmann transport (80 atoms, 32 bands, 133 irreducible k-points): 8 s on 4 vCPUs (AMD EPYC).", "Together these used 7.6 vCPU-hours."]}}